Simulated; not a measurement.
{"formula": "SrMg2Rh2B", "space_group": "P4/mmm", "property": "orbital make-up of the electronic states", "method": {"name": "r²SCAN, with Löwdin's projections of the states", "program": "our DFT code", "known_error": "In our tests on 61 crystals, our DFT code and VASP agreed within 0.05 eV on a centre and 1 point on a share nine times in ten, but another choice of orbitals often changes a share by 10 to 60% of itself, and typically moves a centre by 0.1 eV, or by 0.3 for an early metal's d and 0.7 for a metal's p."}, "notes": ["Our DFT code projects the states on free atoms' orbitals, made orthogonal by Löwdin's method, and our own script averages over energy, so counts and shares are approximate.", "A shell's centre is the mean energy of the middle 80% of its filled states, over all its element's atoms, and its marks are the means around their 10% and 90% points. Its count includes its share of the bonds, so a formally empty shell has one too.", "Energies are from the Fermi level, and states are counted down to −12 eV, or −17 for B 2p. A shell may have gaps between its marks, so its centre is a mean and needn't be a level. Weight in a distant band can pull a mark far out, and the centre too.", "Densities of states are of both spins, and are converged to about 5%, except beside narrow peaks and in dips. Those at the Fermi level are averaged over about 0.1 eV, so beside a steep edge they take in its tail.", "The rest of the states lies in shells that aren't named, such as most elements' outer s, or in no orbital, as between the atoms. Most metals' empty p shells aren't projected on, so their neighbours' counts and shares take in part of that weight.", "The empty d shell of Sr is projected on for the shares, and not for the counts.", "The d shell of Sr is wide enough to take in part of the neighbours' states, so its weight at the Fermi level can be too high."], "values": {"filled_shells": {"Rh 4d": {"electrons_per_atom": 8.6, "centre_eV": -2.91, "lower_mark_eV": -4.8, "upper_mark_eV": -1.5}, "B 2p": {"electrons_per_atom": 2.6, "centre_eV": -3.64, "lower_mark_eV": -5.5, "upper_mark_eV": -1.0}}, "states_at_the_fermi_level_per_eV_per_atom": 0.45, "mean_states_per_eV_per_atom_in_ranges_from_the_fermi_level": {"−1.5 to 0 eV": 0.37, "−0.3 to 0 eV": 0.3, "0 to 0.3 eV": 0.54, "0 to 1.5 eV": 0.5}, "shares_at_the_fermi_level_percent": {"Sr 4d": 38, "Rh 4d": 17, "B 2p": 8, "the rest": 37}, "states_at_the_fermi_level_per_eV_per_atom_of_its_element": {"Sr 4d": 1.02, "Rh 4d": 0.23, "B 2p": 0.23}}, "structure": {"cell": {"a": 4.222, "c": 6.297}, "sites": [["Sr", "1a", 0, 0, 0], ["Mg", "2h", 0.5, 0.5, 0.255], ["Rh", "2e", 0, 0.5, 0.5], ["B", "1b", 0, 0, 0.5]], "relaxed_in": "r²SCAN", "starting_structure": "a calculated one from the Alexandria database"}, "ground_state": {"method": "r²SCAN", "program": "our DFT code", "energy_above_hull_meV_per_atom": 67, "magnetic_order": "none"}, "notes_on_the_results": {"notes": ["Within 1.5 eV of the Fermi level the density of states, per eV and atom and averaged over about 0.1 eV, is highest (0.97) at the lower end of that range. Within 1.5 eV of the Fermi level it is lowest (0.22) at −0.35 eV."]}, "run_times": {"this_property": ["Our DFT code, r²SCAN single point with density of states, 2 runs (6 atoms, 486 k-points, 2,816-point k-mesh for the density of states): 34 to 37 s each on 4 vCPUs (Intel Xeon).", "Of these, the runs added for the analysis of the shells (methods run: r²SCAN) used 2.3 vCPU-minutes.", "Of these, the runs added for the analysis of the Fermi level (methods run: r²SCAN) used 2.5 vCPU-minutes.", "A calculation may also rest on runs that weren't added for it."]}}